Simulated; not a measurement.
{"formula": "HgCd3Te4", "space_group": "P-4m2", "property": "surface energy and band edges", "of": {"face": "(1 0 0)", "terminations": ["HgCdTe2, with Cd2Te2 at 2.31 Å beneath it as cut", "Cd2Te2, with HgCdTe2 at 2.30 Å beneath it as cut"]}, "method": {"name": "r²SCAN+rVV10 on a slab, with HSE06 for the band edges that are marked so", "program": "dft", "known_error": "In our tests on ten faces, ionisation energies were on average 0.4 eV off in HSE06 and 0.8 in r²SCAN, and up to 1.1 and 1.7 too low (MgO), and seven faces' affinities 0.3 and 0.4 eV off on average, and up to 0.9 and 1.2; the surface energy is untested."}, "notes": ["The cut breaks 5.0 Cd–Te (2.82 Å) and 1.7 Hg–Te (2.83 Å) bonds per nm², for the two new faces together.", "The slab's two sides differ, so its energy and stress are their means, and any pair of numbers is in the order of the terminations.", "The slab is bare and stoichiometric. A learned potential (PET-OMat) chose its cut and starting positions, from which r²SCAN+rVV10 relaxed it, with its middle held. A reconstruction may have been missed.", "The remaining notes are on the crystal's structure and ground state.", "The ground state's two gaps alone don't show whether spin–orbit coupling has inverted the bands.", "Without spin–orbit coupling, a narrow gap in r²SCAN+rVV10 of a compound of Sb, Te, Hg or Tl can be too wide as well as too narrow.", "With spin–orbit coupling a gap in r²SCAN+rVV10 is usually too narrow, unless the bands are inverted, so it needn't be nearer the real one than the gap without."], "caution": "Some of these results are doubtful; see the notes after them.", "structure": {"cell": {"a": 4.611, "c": 13.03}, "sites": [["Hg", "1a", 0, 0, 0], ["Cd", "1d", 0, 0, 0.5], ["Cd", "2f", 0.5, 0.5, 0.2501], ["Te", "2g", 0, 0.5, 0.1256], ["Te", "2g", 0, 0.5, 0.625]], "relaxed_in": "r²SCAN+rVV10", "starting_structure": "a calculated one from the Alexandria database", "slab": {"atoms": 40, "thickness_A": 23.1, "surface_cell": {"a": 4.61, "b": 13.03, "gamma": 90.0}}}, "values": {"mean_surface_energy_J_per_m2": 0.34, "ionisation_energy_eV": [5.42, 5.36], "electron_affinity_eV": [4.71, 4.65], "ionisation_energy_hse06_eV": [5.64, 5.57], "electron_affinity_hse06_eV": [4.52, 4.46], "mean_tensile_surface_stress_averaged_over_directions_N_per_m": 0.3, "outer_atoms_move_out_from_slab_middle_A": [{"Hg": -0.63, "Cd": -0.6, "Te": 0.22}, {"Cd": -0.6, "Te": 0.24}]}, "ground_state": {"method": "r²SCAN+rVV10", "program": "dft", "energy_above_hull_meV_per_atom": 3, "magnetic_order": "none"}, "notes_on_the_results": {"notes": ["The values leave out spin–orbit coupling, which takes the crystal's gap from 0.71 to 0.46 eV, and can move both band edges. If it inverts the bands, the real face may have states that cross the gap."]}, "run_times": {"this_property": ["The learned potential PET-OMat, first guess at the structure, which DFT may not use (8 atoms): 8 s on 4 vCPUs (Intel Xeon).", "The learned potential PET-OMat, screening and relaxations of candidate slabs, 3 runs (at most 128 atoms): from 33 s (1 face) to 3.3 min (14 faces) on 16 vCPUs, summing to 4.5 min.", "r²SCAN+rVV10 relaxation in a fixed cell, 6 runs (cell with vacuum): from 17 s (16 atoms, 16 k-points, 5 steps) to 3.8 min (64 atoms, 8 k-points, 6 steps) on 16 vCPUs (AMD EPYC), summing to 8.4 min.", "r²SCAN+rVV10 single point, 5 runs: from 9 s (16 atoms, 9 k-points, cell with vacuum) to 31 s (16 atoms, 25 k-points, cell with vacuum) on 4 vCPUs (AMD EPYC), summing to 99 s.", "r²SCAN+rVV10 single point, 8 runs (cell with vacuum): from 20 s (32 atoms, 25 k-points) to 2.0 min (64 atoms, 10 k-points) on 16 vCPUs (AMD EPYC), summing to 6.7 min.", "r²SCAN+rVV10 single point with band energies, 3 runs (cell with vacuum): from 36 s (32 atoms, 25 k-points, bands at 10 k-points) to 3.9 min (64 atoms, 10 k-points, bands at 10 k-points) on 16 vCPUs (AMD EPYC), summing to 6.8 min.", "r²SCAN+rVV10 single point with band energies, 2 runs (8 atoms, bands at 1 k-point): 8 s (147 k-points) and 11 s (50 k-points) on 4 vCPUs (AMD EPYC).", "HSE06 single point (8 atoms, 50 k-points): 17 s on 16 vCPUs (AMD EPYC).", "HSE06 single point, 2 runs (cell with vacuum): 3.4 min (16 atoms, 9 k-points) and 20 min (24 atoms, 8 k-points) on 16 vCPUs (AMD EPYC).", "HSE06 single point (40 atoms, 3 k-points, cell with vacuum): 28 min on 32 vCPUs (AMD EPYC).", "Together these used 29 vCPU-hours.", "These runs were for 3 cuts of its faces together."]}}